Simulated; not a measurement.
{"formula": "Hg3BeS4", "space_group": "I-42m", "property": "electronic permittivity and Born charges", "method": {"name": "HSE06 perturbation theory, with the ions held, on the structure from r²SCAN", "program": "dft", "known_error": "In our tests of HSE06 on 19 crystals without moments, the electronic permittivity was typically 2% from the measured one, and at worst 35% too low."}, "notes": ["Those differ slightly, which adds to the error of any difference between the runs, and can by itself fail a check.", "The indices and the reflectance, at normal incidence, hold well below the gap and above the vibrations, and the polarisability is by Clausius and Mossotti's relation. A single permittivity is a mean over directions, and the single index and the reflectance follow from the mean electronic permittivity. The principal indices are listed lowest first, and the birefringence is their spread.", "Tensors have x along a and y in the plane of a and b, and a Born tensor is that of the atom at its site's listed position, with a row for each direction of the field. An element's sites are numbered in the structure's order.", "The structure's stability wasn't tested in HSE06.", "The values leave out spin–orbit coupling."], "caution": "Some of these results are doubtful; see the notes after them.", "structure": {"cell": {"a": 5.661, "c": 11.19}, "sites": [["Hg", "2a", 0, 0, 0], ["Hg", "4d", 0, 0.5, 0.25], ["Be", "2b", 0, 0, 0.5], ["S", "8i", 0.2164, 0.2164, 0.39]], "relaxed_in": "r²SCAN", "starting_structure": "a calculated one from the Open Quantum Materials Database"}, "values": {"electronic_permittivity": 7.07, "refractive_index": 2.66, "principal_refractive_indices": [2.636, 2.671, 2.671], "birefringence": 0.035, "reflectance_below_the_gap": 0.206, "electronic_polarisability_Å3_per_formula_unit": 28.7, "electronic_permittivity_tensor": [[7.14, 0, 0], [0, 7.14, 0], [0, 0, 6.95]], "born_charges_e": [{"site": "Hg1", "mean": 2.67, "tensor": [[2.79, 0, 0], [0, 2.79, 0], [0, 0, 2.44]]}, {"site": "Hg2", "mean": 2.68, "tensor": [[2.64, -0.29, 0], [0.29, 2.64, 0], [0, 0, 2.76]]}, {"site": "Be", "mean": 1.78, "tensor": [[1.83, 0, 0], [0, 1.83, 0], [0, 0, 1.69]]}, {"site": "S", "mean": -2.45, "tensor": [[-2.48, -0.09, 0.24], [-0.09, -2.48, 0.24], [0.08, 0.08, -2.41]]}]}, "ground_state": {"method": "r²SCAN", "program": "dft", "energy_above_hull_meV_per_atom": 50, "magnetic_order": "none"}, "notes_on_the_results": {"notes": ["The field's k-mesh was a little too coarse. So HSE06's response is corrected by two thirds of the change that r²SCAN shows from that mesh to a converged one, since HSE06's electronic permittivity changed by about that share in our tests. Uncorrected, the mean electronic permittivity is 6.83.", "Where the gap without exact exchange is narrow or closed, as it is here, HSE06's electronic permittivity can be far off.", "The remaining notes are on the crystal's structure and ground state.", "Without spin–orbit coupling, a narrow gap in r²SCAN of a compound of Sb, Te, Hg or Tl can be too wide as well as too narrow."]}, "run_times": {"this_property": ["HSE06 single point (8 atoms, 75 k-points): 21 s on 16 vCPUs (AMD EPYC).", "HSE06 DFPT permittivity and Born charges with their ground state (8 atoms, 75 k-points): 8.0 min on 32 vCPUs (AMD EPYC).", "r²SCAN DFPT permittivity and Born charges with their ground state (8 atoms, 75 k-points): 2.8 min on 4 vCPUs (AMD EPYC).", "r²SCAN DFPT permittivity and Born charges with their ground state (8 atoms, 200 k-points, 600-point k-mesh for the density and further k-points of its own for the field's response): 64 s on 16 vCPUs (AMD EPYC).", "Together these used 4.8 vCPU-hours."]}}